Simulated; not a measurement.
{"material": "amorphous Sb₃₀As₂₂Se₃₁Te₁₇", "family": "selector and phase-change alloys", "design": {"base": "As", "second": "Te", "second_percent": 17, "third": "Se", "third_percent": 31, "fourth": "Sb", "fourth_percent": 30}, "nominal_atomic_percent": {"As": 22.0, "Sb": 30.0, "Se": 31.0, "Te": 17.0}, "method": "One cell of this glass, which learned potentials quenched from the melt and DFT then relaxed. One cell's values scatter about the glass's. The melts were cooled under a load, which was chosen to bring six trial glasses near their measured densities. So fast a quench leaves more disorder than a real glass has, and the composition may really crystallise or unmix. VASP then calculated the cells in r²SCAN+rVV10 at one k-point, without spin. A cell counts as relaxed if no force is over 0.15 eV/Å. A learned potential proposes how the ions follow a strain or a field, and directions in which it slides are pinned. That can leave one cell's modulus a fifth too high. The moduli are Voigt's averages, an upper bound. Neighbours are counted within 0.4 Å of the sum of their covalent radii but not across four-membered rings, and their means are over the atoms. The mean bond length averages each kind of bond's median. The formation energy is from the elements' crystals and molecules, whose runs had their own cutoff and k-meshes, with no correction. The electrons' responses are plain r²SCAN's. The spectrum is of independent electrons on a finer mesh, with the empty bands raised by HSE06's shift. Tauc's line is fitted where α is 100,000 to 400,000 per cm. The index is at 1550 nm, from that spectrum alone. The index leaves out the defects' absorption, below the Tauc gap or under 0.25 eV in r²SCAN. A nearly gapless cell's index can be a fifth from the others'.", "check_against_measurements": {"summary": "Against measurements on chalcogenide films and glasses, this method's mean error, and its root-mean-square error in a change, were: density 3% low and 4% (32 cases, and 1 with no value); Young's modulus 14% low and 20% (32 cases); index 7% high and 11% (18 cases); dielectric constant κ 4% high and 24% (8 cases, and 2 with no value); Tauc gap 22% low and 29% (27 cases). Over amorphous materials of all sorts, they were 1% high and 2% for 50 bond lengths, and 1% high and 13% for 53 coordination numbers. Between like materials the Tauc gap did no better than predicting no change. There were too few cases to judge dielectric constant κ. No formation energy or thermal conductivity was compared.", "properties": {"density": {"bar": "met", "least_change_taken_as_resolved": "10%"}, "Young's modulus": {"bar": "missed, with an error in a change of 20%, against a bar of 13% and 44% for predicting no change", "least_change_taken_as_resolved": "22%"}, "refractive index": {"bar": "missed, with an error in a change of 11%, against a bar of 3.5% and 22% for predicting no change", "least_change_taken_as_resolved": "13%"}, "mean bond length": {"bar": "missed, with an error in a change of 2.7% among films, against a bar of 2% and 22% for predicting no change", "least_change_taken_as_resolved": "4%"}, "mean coordination number": {"bar": "missed, with an error in a change of 13% (15% among films), against a bar of 10% and 69% for predicting no change", "least_change_taken_as_resolved": "17%"}}, "failed": {"Tauc gap, between like materials": "an error in a change of 29%, against a bar of 9% and 24% for predicting no change"}}, "atoms_in_the_cell": {"As": 22, "Sb": 30, "Se": 31, "Te": 17}, "density_g_per_cm3": 5.178, "youngs_modulus_gpa": 17.274, "mean_coordination": 2.62, "mean_bond_length_angstrom": 2.66, "formation_energy_ev_per_atom": -0.044, "bulk_modulus_gpa": 15.702, "shear_modulus_gpa": 6.56, "failures": [], "structure_from_the_learned_potential": {"cubic_cell_side_angstrom": 14.481, "positions_angstrom": {"As": [[13.888, 8.88, 4.178], [10.201, 2.883, 14.01], [0.548, 6.335, 11.087], [2.188, 12.75, 3.199], [1.752, 13.466, 0.892], [12.149, 7.369, 3.375], [7.859, 0.236, 1.913], [3.12, 8.313, 12.849], [2.357, 4.723, 13.548], [3.095, 2.13, 2.088], [1.186, 3.969, 11.477], [1.482, 4.027, 7.737], [14.381, 5.791, 6.965], [1.176, 6.937, 13.44], [14.294, 1.328, 3.37], [0.956, 1.257, 1.2], [14.043, 12.482, 0.287], [4.502, 6.604, 5.188], [0.852, 14.055, 4.792], [11.21, 8.251, 11.827], [8.407, 7.374, 2.857], [13.514, 11.012, 3.013]], "Sb": [[7.73, 2.598, 0.576], [2.977, 7.22, 10.329], [5.543, 10.227, 4.02], [4.933, 3.583, 10.251], [13.761, 8.956, 7.788], [4.269, 9.783, 7.809], [9.791, 14.214, 9.496], [1.026, 11.629, 9.358], [9.9, 9.834, 8.4], [6.697, 2.219, 7.497], [12.806, 2.186, 9.357], [8.917, 13.175, 0.039], [9.579, 6.547, 0.533], [9.382, 9.123, 13.741], [10.572, 1.964, 5.967], [10.346, 5.649, 7.688], [2.437, 10.831, 13.184], [5.33, 8.117, 0.189], [8.334, 4.914, 11.554], [6.014, 3.588, 3.819], [10.195, 9.137, 3.87], [1.449, 8.078, 2.587], [13.691, 4.086, 4.955], [7.191, 12.856, 6.458], [13.256, 5.4, 0.109], [6.643, 11.354, 10.864], [5.501, 13.96, 0.839], [3.869, 14.089, 8.805], [1.497, 0.841, 12.024], [13.014, 12.711, 5.025]], "Se": [[4.443, 1.838, 0.123], [7.243, 9.211, 1.875], [7.311, 5.493, 13.946], [12.258, 10.582, 9.127], [3.968, 0.195, 11.404], [2.7, 8.188, 4.888], [4.107, 1.837, 7.396], [6.541, 5.572, 9.715], [13.182, 1.868, 6.517], [6.83, 13.562, 13.021], [3.427, 5.283, 8.341], [0.648, 9.13, 10.089], [4.998, 5.894, 2.949], [6.256, 8.301, 5.666], [8.393, 3.754, 2.849], [6.72, 9.862, 8.636], [10.715, 4.575, 5.327], [12.376, 14.103, 9.488], [7.27, 0.81, 5.382], [3.559, 11.186, 9.967], [7.673, 11.692, 4.086], [12.363, 7.743, 1.001], [12.762, 5.481, 8.725], [9.878, 2.474, 8.437], [0.263, 10.188, 14.443], [11.543, 5.949, 12.361], [9.653, 7.753, 10.053], [10.843, 7.935, 6.532], [0.887, 10.843, 6.831], [4.235, 5.376, 12.177], [6.771, 4.492, 6.111]], "Te": [[0.764, 5.352, 2.394], [10.027, 13.036, 6.944], [6.938, 8.632, 12.326], [13.421, 2.913, 12.312], [11.722, 3.51, 1.602], [4.006, 0.14, 3.636], [14.203, 13.075, 12.214], [0.963, 0.926, 9.269], [12.046, 0.022, 2.992], [10.815, 0.437, 13.332], [2.083, 3.791, 5.202], [6.624, 13.97, 9.296], [7.311, 2.326, 11.657], [11.176, 10.925, 1.816], [9.481, 11.553, 10.973], [4.305, 10.675, 0.847], [4.154, 12.046, 6.098]]}}, "structure_relaxed_by_dft": {"cubic_cell_side_angstrom": 14.707, "positions_angstrom": {"As": [[14.157, 9.153, 4.215], [10.46, 2.947, 14.247], [0.74, 6.605, 11.384], [2.144, 12.851, 3.179], [1.721, 13.689, 0.916], [12.48, 7.531, 3.452], [8.201, 0.125, 1.914], [3.19, 8.668, 13.153], [2.595, 5.07, 13.904], [3.202, 2.034, 2.213], [1.397, 4.271, 11.848], [1.478, 4.39, 7.962], [14.465, 5.918, 7.002], [1.296, 7.21, 13.773], [14.633, 1.268, 3.492], [1.038, 1.278, 1.292], [14.265, 12.689, 0.295], [4.427, 6.449, 5.345], [0.863, 14.12, 4.864], [11.23, 8.252, 11.866], [8.668, 7.545, 2.728], [13.692, 11.236, 2.91]], "Sb": [[7.99, 2.438, 0.533], [3.212, 7.415, 10.682], [5.541, 10.028, 4.257], [4.685, 3.752, 10.232], [14.033, 8.872, 8.577], [4.279, 9.796, 8.018], [9.979, 14.266, 9.412], [1.011, 11.919, 9.467], [10.049, 9.781, 8.49], [7.018, 2.267, 7.443], [12.952, 2.096, 9.456], [9.209, 13.416, 14.602], [9.684, 6.787, 0.136], [9.328, 9.484, 13.766], [10.769, 2.116, 6.037], [10.619, 5.738, 7.745], [2.66, 11.24, 13.55], [5.383, 8.317, 0.07], [8.284, 4.728, 11.428], [6.068, 3.667, 3.733], [10.443, 9.209, 3.969], [1.56, 8.159, 2.776], [14.059, 4.003, 5.081], [7.175, 12.945, 6.511], [13.623, 5.515, 0.325], [6.637, 11.743, 10.881], [5.756, 14.158, 0.822], [3.924, 14.395, 8.949], [1.4, 0.999, 12.206], [13.171, 12.873, 4.96]], "Se": [[4.564, 1.811, 0.229], [7.814, 9.37, 1.528], [7.569, 5.559, 13.904], [12.27, 10.518, 9.551], [3.931, 0.28, 11.473], [2.492, 7.938, 5.186], [4.429, 2.261, 7.854], [6.518, 5.59, 9.676], [13.363, 1.842, 6.694], [7.056, 13.873, 13.2], [3.315, 5.878, 8.365], [0.646, 9.703, 10.727], [5.084, 6.06, 3.054], [6.079, 8.172, 6.09], [8.418, 3.842, 2.68], [6.749, 10.209, 8.685], [10.984, 4.668, 5.37], [12.546, 14.178, 9.489], [7.152, 0.698, 5.372], [3.594, 11.612, 9.941], [7.647, 11.512, 4.231], [12.591, 7.841, 1.071], [12.972, 5.247, 8.795], [10.102, 2.47, 8.5], [0.479, 10.457, 0.01], [11.382, 6.099, 12.824], [9.602, 7.745, 10.179], [11.385, 8.031, 6.734], [0.681, 10.63, 7.168], [4.412, 5.736, 12.442], [6.974, 4.498, 5.993]], "Te": [[0.783, 5.417, 2.547], [10.02, 13.022, 6.876], [6.89, 8.873, 12.401], [13.792, 3.255, 12.514], [11.847, 3.69, 1.658], [4.031, 14.633, 3.661], [14.55, 13.333, 12.407], [0.958, 1.113, 9.446], [12.308, 0.112, 3.053], [11.111, 0.53, 13.523], [2.118, 3.452, 5.569], [6.71, 14.264, 9.315], [6.782, 2.408, 11.682], [11.24, 11.086, 1.956], [9.486, 11.718, 10.982], [4.568, 10.903, 0.962], [3.997, 11.732, 5.95]]}}, "run_times": ["melt and quench on a learned NEP in LAMMPS, and an anneal on PET-MAD-S 1.6, 6 runs (100 atoms): 1,013 to 1,378 s each on 4 vCPUs (AMD EPYC).", "r²SCAN+rVV10 relaxation in VASP, 6 runs (100 atoms): 688 to 2,828 s each on 16 vCPUs (AMD EPYC).", "r²SCAN response to a field in VASP, 3 runs (100 atoms): 1,413 to 8,298 s each on 16 vCPUs (AMD EPYC, Intel Xeon).", "r²SCAN+rVV10 elastic constants in VASP, 6 runs (100 atoms): 851 to 2,918 s each on 16 vCPUs (AMD EPYC).", "HSE06 levels in VASP, 4 runs (100 atoms): 197 to 823 s each on 16 vCPUs (AMD EPYC).", "r²SCAN optical spectrum in VASP, 4 runs (100 atoms): 404 to 1,148 s each on 16 vCPUs (AMD EPYC, Intel Xeon).", "r²SCAN response to a field in VASP, with no result: 4,417 s on 16 vCPUs (Intel Xeon).", "r²SCAN+rVV10 force constants in VASP, 2 runs (100 atoms): 528 to 612 s each on 16 vCPUs (AMD EPYC)."]}